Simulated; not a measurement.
{"film": "amorphous In–Ga–Zn oxide (In:Ga:Zn = 1:1:2)", "defect": "an oxygen vacancy", "series": "Oxygen vacancies in amorphous In–Ga–Zn oxide (In:Ga:Zn = 1:1:2), from site to site", "method": "Plane-wave PAW DFT in our DFT code, at the one k-point (¼, ¼, ¼) and at the film's own fixed lattice. r²SCAN found the structures, with the middle of a smooth cutoff at 330 eV in the searches and then at 540 eV. HSE06, DD-PBE0 and HISS are single points at those structures, at 510 eV. DD-PBE0 has 1/ε∞ = 0.28 of exact exchange, by the film's calculated ε∞, and HISS is a double range-separated hybrid. An even number of electrons was relaxed without spin, and then tested for a lower magnetic state in r²SCAN, but in the hybrids only at saddles with a narrow gap. \"HSE06, relaxed\" is no single point, but has each structure converged again in HSE06. At each charge DFT relaxed starting structures about the site, and for a full shell that stayed there a learned potential proposed more. The lowest form at the site was taken, which needn't be the lowest in the cell. Where hops were searched, it then settled, step by step, into any lower minimum that it reaches with its electrons kept, either over less than 0.2 eV or, if that minimum is no hop away, by a way no higher than its lowest hop. Values are for the settled form unless they say otherwise. A vacancy lies at that O site of the perfect film which is left over when all O are matched to those by the least movement, so it can move while trapped electrons stay on some of the same metals. An ionised one often settles at another site, and its main level then includes that move. Annealing, which wasn't done, would let an ionised one find lower sites and the glass close up further about it, and so raise its levels. A formation energy has the Fermi level at the conduction edge, counts O from ½O₂ and H from ½H₂ at rest, and has Kumagai and Oba's correction for a charge's images. A level (q/q′) is the Fermi level at which those charges tie. Levels are counted from the same method's conduction edge in the perfect cell, with its atoms at rest, so a negative one is in the gap and a positive one in the band. That edge is at Γ, from a 2×2×2 mesh. Electrons that spread over more than a quarter of the atoms are the band's, and give no value. Atoms' shares and charges, lengths and harmonic wavenumbers are r²SCAN's. A free energy adds the ideal gas and three modes for each atom that comes or goes, and no other change in the film's vibrations or edges. To see whether the glass itself had relaxed, each full shell's form was undone, with any missing O put back in the best of up to 25 holes. A form one hop away wasn't, and may include such a gain. It's the end of one of the lowest few hops, and others may end lower. In, Ga and Zn count as bonded to O within 2.65, 2.35 and 2.5 Å, and to H within 2.45, 2.2 and 2.25. A bond to O is broken or made if it passes that by 0.15 Å on both sides. Coordinates are in Å from the O, the vacant site, the H or the middle of two H.", "film's_making": "The film is modelled by 8 cubic, periodic and stoichiometric cells of 162 atoms, with no surface and no hydrogen of their own. A learned potential cooled each from a melt, at 30 K/ps from 1,900 to 700 K, at no pressure. Most compositions were cooled more slowly, but those like this one then tend to crystallise. r²SCAN relaxed the cells to zero pressure, though a cube keeps a shear stress of about 1 GPa, and aged them: it put a vacancy (neutral, and +2) or a proton at each O, or a hydride beside each metal atom, relaxed, undid that and relaxed again, and kept any form that was over 0.04 eV lower with no O–O or metal–metal bond. A wider search can still find lower ones. A sputtered or ALD film isn't made so, and its structure may differ.", "known_errors": "At 34 sites r²SCAN's search was repeated with twice the effort and another seed. Of their 60 forms, 49 kept their energy within 0.05 eV. Seven came out lower, by up to 0.4 eV (about 30% of r²SCAN's gap), and four higher, by up to 0.75. Forms in five compositions were relaxed again in cells eight times as large, in r²SCAN at the lower cutoff and with no new search. Some bare vacancies then gave their electrons to the band, and fell by 0.4 to 1.5 eV (30% of r²SCAN's gap or more), so the small cell can hold forms that a film wouldn't. They were all three neutral ones whose filled level lay within 0.3 eV of the conduction edge, three of 13 from there to 0.7, and seven of nine at +1 within 0.6, but none of 13 deeper forms. With electrons kept at the defect, 39 levels moved by 0.05 eV (root mean square; 4% of that gap), and 81 formation energies by 0.06, but 20 others, in which more than five atoms move over 0.5 Å, by 0.18 (15%). At the same structures, 16 r²SCAN levels differed in VASP by 0.04 eV, and 40 formation energies by 0.07 (root mean squares; 3 and 5% of the gap). From each method's conduction edge, 29 levels lay on average 0.57 eV higher in r²SCAN than in the RPA with G₀W₀'s edge, and 0.40 higher in HSE06 (19 and 14% of G₀W₀'s gap). DD-PBE0's and HISS's differed from the RPA's by 2 and 5% of it (root mean squares), though their gaps are 17% wider. Where the ionised vacancy barely stays at its site, how far it settles depends on the search. ", "lab_check": "We found no measured thermodynamic level or formation energy of this defect in an amorphous film, so those and their trends with composition are unchecked. In crystalline ZnO, each method makes the vacancy deep, with no stable +1 charge, as is observed. Its filled level's depth there was 32% (1.0 eV) less than its absorption peak's energy in HSE06, which misses our bar of 0.8 eV, and 9 to 11% less in DD-PBE0 and HISS. With no bar set, 53 neutral vacancies' filled levels in amorphous InGaZnO₄ were compared with the mean optical depths of states in two sorts of transistor, which were put down to vacancies only by comparison with DFT. On average HSE06's were 17 and 31% too shallow, DD-PBE0's 36 and 13% too deep, and HISS's within 15%. HSE06's gap of amorphous InGaZnO₄ is 21% under measured ones, and DD-PBE0's and HISS's are 8 to 9% over.", "cell": {"atoms": "In18 Ga18 Zn36 O90", "side_Å": 12.79, "film's_density_g/cm³": 5.67}, "site": "cell 2, site 103 (InGaZn2), an O that was chosen at random, apart from its cell's others", "that_O_in_the_perfect_film": {"its_metals_(and_how_many_O_each_has)": "Ga at 1.88 Å (4 O), Zn at 2.00 Å (4 O), Zn at 2.07 Å (5 O), In at 2.28 Å (6 O)", "Bader_charge_e": -1.31, "electron's_potential_energy_over_the_mean_at_O_eV": 0.1, "atoms_within_3.5_Å_xyz": "O 0.00 0.00 0.00; Ga -0.91 -0.90 1.38; Zn 0.37 -0.36 -1.93; Zn -1.36 1.53 0.33; In 1.68 1.55 0.01; O -1.56 0.63 2.17; O -2.72 0.51 -0.79; O 2.23 0.57 -1.78; O 0.13 2.85 0.97; Zn 1.92 -1.47 1.81; O 2.49 0.52 1.69; O 0.17 -1.84 2.48; O 0.70 2.61 -1.61; O 0.26 -2.29 -2.14; O -2.34 -2.02 0.86; O 2.18 -2.71 0.34"}, "cell's_gap_eV": {"r²SCAN": 1.35, "HSE06": 2.46, "DD-PBE0": 3.45, "HISS": 3.37, "HSE06, relaxed": 2.51}, "calculated_static_permittivity_in_the_correction": 11.5, "charges": [{"charge": "+2", "starting_structures": "28, of which 7 went to another place or bonding", "film's_change": {"furthest_move": "Ga by 1.16 Å", "move_over_0.5_Å": "2 Ga, 3 O and 3 Zn", "bonds_broken": "1 In–O and 1 Zn–O", "bonds_made": "1 Ga–O and 5 Zn–O"}, "atoms_within_3.5_Å_xyz": "Zn -1.57 1.59 0.92; O -2.31 0.52 -0.52; In 1.80 1.67 -0.11; Zn 1.02 -0.71 -2.45; O 2.39 0.45 1.47; O 0.09 2.67 0.96; Zn 1.80 -1.46 1.79; Ga -1.31 -0.99 2.46; O 2.33 0.54 -1.81; O 0.78 2.61 -1.67; O -1.56 0.73 2.74; O 0.20 -2.38 -2.20; O -2.37 -1.88 1.26; O 2.09 -2.65 0.29; O 0.21 -1.82 2.88", "formation_energy_eV": {"r²SCAN": 3.91, "HSE06": 4.15, "DD-PBE0": 5.03, "HISS": 5.22, "HSE06, relaxed": 4.2}, "of_which_the_images'_correction_in_r²SCAN_eV": 0.41, "a_lower_form_one_hop_away": {"hop": "the vacancy moves", "barrier_in_r²SCAN_eV": 0.64, "formation_energy_eV": {"r²SCAN": 2.26, "HSE06": 2.48, "DD-PBE0": 3.34, "HISS": 3.41, "HSE06, relaxed": 2.51}}}, {"charge": "+1", "starting_structures": "5, of which 1 gave electrons to the conduction band", "trapped_electrons": {"of_the_highest_filled_level": "Ga with 3 O has 27% (and gains 0.48 e), Zn with 4 O has 15% (and gains 0.20 e)", "closest_of_those_metals": "Ga–Zn at 2.72 Å, against 2.69 in the perfect film"}, "film's_change": {"furthest_move": "O by 1.09 Å", "move_over_0.5_Å": "1 O, 1 Zn and 1 Ga", "bonds_broken": "1 Zn–O", "bonds_made": "5 Zn–O"}, "trapped_electrons'_Kohn–Sham_level_eV": {"r²SCAN": -0.71, "HSE06": -1.35, "DD-PBE0": -2.25, "HISS": -1.97, "HSE06, relaxed": -1.32}, "formation_energy_eV": {"r²SCAN": 4.36, "HSE06": 4.48, "DD-PBE0": 4.96, "HISS": 5.23, "HSE06, relaxed": 4.51}, "of_which_the_images'_correction_in_r²SCAN_eV": 0.14}, {"charge": "0", "starting_structures": "38, of which 4 gave electrons to the conduction band", "trapped_electrons": {"of_the_highest_filled_level": "Ga with 3 O has 21% (and gains 0.68 e), Zn with 3 O has 20% (and gains 0.49 e)", "closest_of_those_metals": "Ga–Zn at 2.45 Å, against 2.69 in the perfect film"}, "film's_change": {"furthest_move": "O by 1.20 Å", "move_over_0.5_Å": "1 O and 1 Zn", "bonds_broken": "1 Zn–O", "bonds_made": "2 Zn–O"}, "atoms_within_3.5_Å_xyz": "Zn -1.24 1.30 0.21; Ga -1.02 -0.60 1.74; In 1.80 1.67 -0.07; Zn 0.85 -0.60 -2.39; O -2.59 0.43 -0.98; Zn 1.83 -1.42 1.76; O 2.48 0.48 1.49; O 2.28 0.54 -1.79; O 0.21 2.83 0.94; O 0.13 -1.80 2.54; O 0.74 2.60 -1.66; O 0.17 -2.33 -2.15; O -2.38 -1.86 1.05; O 2.13 -2.69 0.31", "trapped_electrons'_Kohn–Sham_level_eV": {"r²SCAN": -0.58, "HSE06": -1.21, "DD-PBE0": -2.1, "HISS": -1.75, "HSE06, relaxed": -1.28}, "formation_energy_eV": {"r²SCAN": 4.13, "HSE06": 3.98, "DD-PBE0": 4.05, "HISS": 4.41, "HSE06, relaxed": 3.97}}], "level_(+2/0)_from_the_conduction_edge_eV": {"r²SCAN": 0.11, "HSE06": -0.08, "DD-PBE0": -0.49, "HISS": -0.4, "HSE06, relaxed": -0.12}, "that_level_with_the_lower_forms_one_hop_away_eV": {"r²SCAN": 0.93, "HSE06": 0.75, "DD-PBE0": 0.36, "HISS": 0.5, "HSE06, relaxed": 0.73}, "stable_charge_at_the_conduction_edge,_before_any_hop": {"r²SCAN": "+2", "HSE06": "0", "DD-PBE0": "0", "HISS": "0", "HSE06, relaxed": "0"}, "those_methods_agree_on_it": false, "levels_with_every_charge_at_the_chosen_site_eV": {"(+2/+1)": {"r²SCAN": 0.45, "HSE06": 0.33, "DD-PBE0": -0.07, "HISS": 0.02, "HSE06, relaxed": 0.31}, "(+1/0)": {"r²SCAN": -0.23, "HSE06": -0.5, "DD-PBE0": -0.91, "HISS": -0.82, "HSE06, relaxed": -0.54}}, "correlation_energy_U_there,_the_second_electron's_level_less_the_first's_eV": {"r²SCAN": -0.69, "HSE06": -0.83, "DD-PBE0": -0.84, "HISS": -0.84, "HSE06, relaxed": -0.85}, "notes": ["At charge +2, the film doesn't go back once the defect is undone, but in r²SCAN stays 0.25 eV over where it began.", "In HSE06, DD-PBE0, HISS and relaxed HSE06, the other charge is the stable one after that hop."], "note_on_the_runs": "A run of rough relaxations has up to four, with the time of all and the steps of the longest.", "run_times": ["rough r²SCAN relaxations of a search, in our DFT code, 42 runs (161 to 162 atoms): 45 to 804 s each on 8 vCPUs (AMD EPYC, Intel Xeon).", "relaxations with a learned potential, and not DFT, 2 runs (161 atoms): 4 to 5 s each on one shared H100.", "r²SCAN relaxation and single point, in our DFT code, 5 runs (161 to 162 atoms): 189 to 420 s each on 8 vCPUs (AMD EPYC).", "single points in HSE06, DD-PBE0, HISS, with the search for lower states, in our DFT code, 4 runs (161 to 162 atoms): 37 to 134 s each on one H200.", "HSE06 relaxation and single point, in our DFT code, 4 runs (161 to 162 atoms): 19 to 74 s each on one H200.", "rough r²SCAN relaxations of a search, in our DFT code, 2 runs (161 atoms): 250 to 302 s each on 4 vCPUs (AMD EPYC).", "the molecule O₂ in each method, in our DFT code (2 atoms): 54 s on one H200.", "r²SCAN force constants by finite differences, in our DFT code (162 atoms): 190 s on 8 vCPUs (AMD EPYC).", "single points in r²SCAN, HSE06, DD-PBE0, HISS, with the search for lower states, in our DFT code (162 atoms): 120 s on one H200.", "single points in HSE06, with the search for lower states, in our DFT code (162 atoms): 39 s on one H200."]}